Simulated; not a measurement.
{"formula": "C8H12O2S", "space_group": "P2_1", "property": "band gap", "method": {"name": "HSE06, without phonons or spin–orbit coupling, but for the values that name the coupling", "program": "dft", "known_error": "In our tests on crystals of molecules or rare-gas atoms, HSE06's gap was 2 to 4.6 eV narrower than our G₀W₀'s and 3.8 narrower than one measured band gap, though 0.3 above one edge of absorption."}, "notes": ["HSE06's band edges were sought on its k-mesh, at points where the ground state's bands lie at or near their edges, and where its own levels pointed to a narrower gap. So a place that symmetry doesn't fix is usually taken from those bands, and is only rough.", "Coordinates of k are in the reciprocal axes of the conventional cell."], "structure": {"cell": {"a": 5.954, "b": 8.765, "c": 7.728, "beta": 98.34}, "sites": [["C", "2a", 0.0356, 0, 0.4214], ["C", "2a", 0.1552, 0.1277, 0.3302], ["C", "2a", 0.2194, 0.8713, 0.4494], ["C", "2a", 0.2388, 0.8151, 0.2679], ["C", "2a", 0.3442, 0.9254, 0.1901], ["C", "2a", 0.3358, 0.4357, 0.0347], ["C", "2a", 0.3924, 0.0578, 0.3164], ["C", "2a", 0.4355, 0.9691, 0.4895], ["H", "2a", -0.0033, 0.0366, 0.549], ["H", "2a", 0.0647, 0.1604, 0.2032], ["H", "2a", 0.1212, 0.4604, 0.6564], ["H", "2a", 0.1578, 0.7145, 0.2058], ["H", "2a", 0.1759, 0.23, 0.4116], ["H", "2a", 0.19, 0.7859, 0.5455], ["H", "2a", 0.2644, 0.3312, 0.9733], ["H", "2a", 0.2663, 0.5384, 0.9676], ["H", "2a", 0.3114, 0.4387, 0.1719], ["H", "2a", 0.4095, 0.4011, 0.497], ["H", "2a", 0.4331, 0.043, 0.6031], ["H", "2a", 0.4803, 0.6393, 0.7126], ["O", "2a", 0.2712, 0.0757, 0.8983], ["O", "2a", 0.2772, 0.7928, 0.8864], ["S", "2a", 0.3679, 0.9326, 0.9689]], "relaxed_in": "r²SCAN+rVV10", "starting_structure": "a measured one from the Crystallography Open Database"}, "values": {"band_gap_eV": 5.65, "gap_type": "direct", "valence_top_at": "near k = (0.4, 0, 0.26)", "conduction_bottom_at": "near k = (0.4, 0, 0.26)", "least_direct_gap_eV": 5.65, "band_gap_with_spin_orbit_eV": 5.65}, "ground_state": {"method": "r²SCAN+rVV10", "program": "dft", "energy_above_hull_meV_per_atom": 187, "band_gap_eV": 4.67, "magnetic_order": "none"}, "notes_on_the_results": {"notes": ["The valence bands are as high at a point near k = (0.25, 0, −0.25), to within 0.01 eV.", "Spin–orbit coupling doesn't change the gap in r²SCAN on this structure, and so is taken not to change HSE06's.", "The remaining notes are on the crystal's structure and ground state.", "Its volume ends 5% smaller than in the measured structure from which it began. The calculation leaves out thermal and zero-point expansion."]}, "run_times": {"this_property": ["HSE06 single point with band energies (46 atoms, 16 k-points, bands at 6 k-points): 27 s on 16 vCPUs (AMD EPYC).", "r²SCAN single point (46 atoms, 24 k-points): 18 s on 4 vCPUs (AMD EPYC).", "r²SCAN single point (46 atoms, 112 k-points): 13 s on 16 vCPUs (AMD EPYC).", "r²SCAN single point with band energies, 3 runs (46 atoms, 24 k-points): from 10 s (bands at 20 k-points) to 23 s (bands at 82 k-points) on 16 vCPUs (AMD EPYC), summing to 46 s.", "r²SCAN+SOC single point with band energies (46 atoms, 24 k-points, with a search for the band edges over many further k-points): 85 s on 16 vCPUs (AMD EPYC).", "Together these used 47 vCPU-minutes.", "Of these, the runs added for a study of the band edges with spin–orbit coupling (methods run: r²SCAN, r²SCAN+SOC) used 40 vCPU-minutes.", "A calculation may also rest on runs that weren't added for it."]}}